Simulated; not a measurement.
{"formula": "Rb4Th2(P2Se6)3", "space_group": "P-1", "property": "point defect", "of": {"defect": "N on Se's site", "site": ["Se", "2i", 0.1105, 0.2711, 0.8271]}, "method": {"name": "HSE06 supercell at one k-point, with the atoms held where r²SCAN+rVV10 left them after a search in PBEsol, and corrected for its size", "program": "VASP 6.6.1, with our DFT code for the band gap and the permittivities, and pydefect 0.10.1 for the correction", "known_error": "Only two deep acceptors' levels were checked, which were 0.06 and 0.13 eV deeper than measured; it binds localised holes less deeply than our study in r²SCAN, by up to 2 eV in the widest gaps."}, "notes": ["VASP then ran HSE06 on four of the defect's structures and on the perfect cell, with the atoms held. Those are the states that were stable in r²SCAN or might become so, and the hybrid hasn't tested any other charge. The valence-band top is the perfect cell's highest level, moved by r²SCAN's step from its k-point to the true top, and the gap of 2.3 eV is HSE06's by our DFT code. These values leave out spin–orbit coupling, which hardly changes the ground state's gap.", "Only the nearest neighbours are listed, so longer bonds may be left out.", "The remaining notes are on the crystal's structure and ground state.", "A measured crystal that otherwise matches it is reported with a distortion to a lower symmetry, which the calculated one lacks.", "The gap in r²SCAN+rVV10 is typically 20 to 30% too narrow, by our tests."], "caution": "Some of these results are doubtful; see the notes after them.", "structure": {"cell": {"a": 10.3, "b": 10.546, "c": 16.693, "alpha": 90.4, "beta": 107.74, "gamma": 91.85}, "sites": [["Rb", "2i", 0.0239, 0.2521, 0.0321], ["Rb", "2i", 0.2585, 0.3186, 0.3705], ["Rb", "2i", 0.296, 0.8296, 0.6522], ["Rb", "2i", 0.4541, 0.7394, 0.9597], ["Th", "2i", 0.1948, 0.7755, 0.2784], ["Th", "2i", 0.2266, 0.2813, 0.6705], ["P", "2i", 0.0444, 0.9579, 0.7739], ["P", "2i", 0.0704, 0.5764, 0.4906], ["P", "2i", 0.2154, 0.085, 0.8512], ["P", "2i", 0.2739, 0.5695, 0.1218], ["P", "2i", 0.4599, 0.4948, 0.2152], ["P", "2i", 0.4911, 0.9285, 0.4466], ["Se", "2i", 0.0053, 0.9419, 0.351], ["Se", "2i", 0.0126, 0.2454, 0.4858], ["Se", "2i", 0.0313, 0.5647, 0.3518], ["Se", "2i", 0.0996, 0.7644, 0.7789], ["Se", "2i", 0.1105, 0.2711, 0.8271], ["Se", "2i", 0.1139, 0.0019, 0.1673], ["Se", "2i", 0.1237, 0.5171, 0.1871], ["Se", "2i", 0.2448, 0.4886, 0.0001], ["Se", "2i", 0.2734, 0.0296, 0.9793], ["Se", "2i", 0.2725, 0.5155, 0.5657], ["Se", "2i", 0.2945, 0.1129, 0.5379], ["Se", "2i", 0.2959, 0.7768, 0.1279], ["Se", "2i", 0.3574, 0.4507, 0.8195], ["Se", "2i", 0.3692, 0.7668, 0.4687], ["Se", "2i", 0.3741, 0.0831, 0.7886], ["Se", "2i", 0.3789, 0.0112, 0.3269], ["Se", "2i", 0.4181, 0.2947, 0.2186], ["Se", "2i", 0.468, 0.6175, 0.3277]], "relaxed_in": "r²SCAN+rVV10", "starting_structure": "a measured one from the Crystallography Open Database"}, "values": {"host_band_gap_eV": 2.33, "stable_charges": [1, -1], "further_charges_may_be_stable": true, "transition_levels": [{"charges": "+1/-1", "above_valence_band_eV": 0.51, "below_conduction_band_eV": 1.82}]}, "ground_state": {"method": "r²SCAN+rVV10", "program": "our DFT code", "energy_above_hull_meV_per_atom": 0, "magnetic_order": "none"}, "notes_on_the_results": {"notes": ["Charges from +1 to −1 were calculated, in a supercell of 60 atoms whose images lie 10.3 Å apart. There, at one mean-value k-point, away from Γ, VASP relaxed twelve defect structures with PBEsol, and then, with r²SCAN+rVV10, the best at each charge that the defect held. A relaxation stops, often at its first step in the second functional, once it is predicted to gain under 4 meV more in the first or 8 meV in the second, and that gain is counted. One that runs out of steps may have up to 50 meV left. The size correction (after Kumagai and Oba) uses a static permittivity of 9.2 to 11.9 by axis. Of three sites it is on the one that is lowest at a charge of −1, by 0.11 and 1.08 eV in PBEsol. Its other charges were started only there, and on another site its levels may differ. Of the 36 sites that Se has, only three were calculated.", "As the Fermi level rises through the gap, the defect's charge goes from +1 to −1. (+1/−1) lies 0.51 eV above the valence-band top and 1.82 eV below the conduction-band bottom. It takes more than one electron at once, but there the charge 0 lies 0.05 eV higher, so near that a negative U isn't shown.", "Counting from the valence-band top, the study from r²SCAN+rVV10's energies, in the same gap, has (+1/0) unsettled at 0.08 eV; (0/−1) at 0.67 eV. That study's energy at a charge of 0 isn't plain r²SCAN's, whose self-interaction tends to spread a carrier. The trapped hole's energy is taken from its orbital, as calculated in the same structure without that carrier.", "At a charge of −1, it has 1 P at 1.62 Å, where Se had 1 P at 2.25 Å, and lies 0.9 Å off the site, and one Se atom has moved 0.7 Å towards the defect's site. At a charge of +1, it has 1 P at 1.67 Å and 1 Se at 1.90 Å, where Se had 1 P at 2.25 Å, and lies 1.3 Å off the site, and 3 Se atoms have moved 0.8 to 0.9 Å off their sites.", "With self-interaction taken out, the study in r²SCAN traps a hole 0.67 eV from the valence-band top, at a charge of 0. Methods can differ by half an eV or more on such a carrier, even on one structure.", "Much of the conduction-band bottom lies on Th, whose 5f levels r²SCAN+rVV10 misplaces, so the defect's levels are less sure than usual.", "The remaining notes are on the crystal's structure and ground state.", "The crystal's relaxation began in space group P1 with 60 atoms in the primitive cell, and ended within 0.03 Å of the higher symmetry of space group P-1."]}, "run_times": {"this_property": ["Our DFT code, r²SCAN single point (60 atoms, 9 k-points): 5 s on one H100 GPU.", "Our DFT code, r²SCAN single point (60 atoms, 24 k-points): 73 s on 16 vCPUs (Intel Xeon).", "Our DFT code, r²SCAN single point with band energies, 4 runs (60 atoms): from 32 s (12 k-points, bands at 4 k-points) to 3.4 min (9 k-points, bands at 15 k-points) on 16 vCPUs (AMD EPYC), summing to 7.5 min.", "Our DFT code, HSE06 single point with band energies (60 atoms, 4 k-points, bands at 3 k-points): 37 min on 32 vCPUs (AMD EPYC).", "Our DFT code, r²SCAN DFPT Γ-point phonons, permittivity and Born charges with their ground state (60 atoms, 12 k-points, further k-points of its own for the field's response): 35 s on one H100 GPU.", "pydefect, finite-size charge corrections, 38 runs: 2 to 5 s each on 4 vCPUs, summing to 1.8 min.", "Its runs, timed or not, include those on the perfect crystal, and the semilocal search for the defect's structures."]}}